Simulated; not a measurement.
{"formula": "Cs2LiNiF6", "space_group": "C2/m", "property": "band gap", "method": {"name": "HSE06, without phonons or spin–orbit coupling", "program": "dft", "known_error": "In our tests on 44 magnetic insulators of 3d metals, HSE06 missed the measured gap, mostly an edge of absorption, by 0.7 eV on average, and was usually too wide."}, "notes": ["The least direct gap is taken within one spin.", "Excitations within a partly filled d shell can absorb light far below this gap.", "Coordinates of k are in the reciprocal axes of the conventional cell.", "The remaining notes are on the crystal's structure and ground state.", "r²SCAN+U can choose the wrong magnetic order, or give one to a crystal that really has none.", "With a U, an order of the d orbitals can distort a crystal far more than it really does."], "caution": "The crystal's structure or ground state is in some doubt; see the notes after the results.", "values": {"band_gap_eV": 3.02, "gap_type": "indirect, but nearly direct", "valence_top_at": "Γ", "conduction_bottom_at": "zone-boundary point k = (1, 0, 0)", "least_direct_gap_eV": 3.03, "least_direct_gap_at": "zone-boundary point k = (1, 0, 0)", "sizes_of_the_largest_moments_within_atomic_spheres_μB": {"Ni": 0.83}}, "structure": {"cell": {"a": 10.623, "b": 6.264, "c": 4.993, "beta": 90.73}, "sites": [["Cs", "4i", 0.3369, 0, 0.2357], ["Li", "2a", 0, 0, 0], ["Ni", "2c", 0, 0, 0.5], ["F", "4i", 0.1359, 0, 0.7155], ["F", "8j", 0.0711, 0.2081, 0.263]], "relaxed_in": "r²SCAN+U (U = 2.4 eV on Ni)", "starting_structure": "a calculated one, made by putting other elements into a structure from the Materials Project or the Crystallography Open Database and relaxing it with the learned potential PET-OMat"}, "ground_state": {"method": "r²SCAN+U", "program": "dft", "energy_above_hull_meV_per_atom": 12, "band_gap_eV": 1.22, "magnetic_order": "ferromagnetic", "kind_of_order_is_decided_in_this_method": false}, "notes_on_the_results": {"notes": ["Both edges belong to the majority spin.", "The remaining notes are on the crystal's structure and ground state.", "The crystal's relaxation began in space group P-3m1 with 10 atoms in the primitive cell, and didn't keep that symmetry.", "The magnetic order is undecided, since the lowest states are too close to rank with confidence."]}, "run_times": {"this_property": ["HSE06 single point with band energies (10 atoms, 50 k-points, bands at 4 k-points, spin-polarised): 48 s on 16 vCPUs (Intel Xeon)."]}}